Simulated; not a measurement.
{"formula": "FeCoGa", "space_group": "P-3m1", "property": "relaxed structure and formation energy", "method": {"name": "r²SCAN", "program": "dft", "known_error": "On magnetic metals in our tests, it missed measured formation enthalpies by 0.08 eV per atom and volumes by 2% on average. Its competing phases and elements may have used any of our builds. Put on one zero, their energies agreed within 0.13 meV per atom in nine of ten, but about one magnetic run in fifty ended in another state."}, "notes": ["A learned potential took the relaxation's first steps, and DFT finished it. No distortion of lower symmetry was looked for, except any that an order of spins or orbitals brings, so the crystal may be unstable against one.", "The hull is built from a list of measured and predicted phases of these elements, in the same method. Most of those were relaxed by a learned potential and then loosely by DFT, which in a few left the potential's cell as it was.", "In our tests the cohesive energies of 22 transition metals missed by 0.4 eV per atom on average, and a compound carries its elements' errors in proportion.", "The states at the Fermi level are averaged over about 0.1 eV.", "A label such as Fe1 counts that element's sites, in the structure's order.", "The formation energy is relative to ferromagnetic bcc Fe, ferromagnetic fcc Co (lower in r²SCAN than its usual form) and α-Ga.", "Our list of phases has no other structure of this formula, so none was compared.", "r²SCAN puts the magnetic metals Cr, Fe and Co too low in energy beside many of their compounds, so one that has been made can seem unstable, most of all where that element is among its competing phases. In our tests, the formation energies of CoSb, Co₂P, Zr₂Co, HfCo₂, FeGe, FeSi and Cr₃Si lay about 0.1 to 0.2 eV per atom above measured ones, but those of Pt's alloys with Cr or Fe (CrPt₃, FePt, FePt₃ and Fe₃Pt) lay about as far below.", "r²SCAN can give a metal moments that are too large, or that the real one lacks, and can choose the wrong order."], "structure": {"cell": {"a": 4.084, "c": 4.968}, "sites": [["Fe", "1a", 0, 0, 0], ["Fe", "1b", 0, 0, 0.5], ["Co", "2d", "1/3", "2/3", 0.1831], ["Ga", "2d", "1/3", "2/3", 0.6932]], "relaxed_in": "r²SCAN", "before_relaxation": {"source": "a calculated one from the Alexandria database", "space_group": "P6_3/mmc", "cell": {"a": 4.111, "c": 4.969}, "sites": [["Fe", "2a", 0, 0, 0], ["Co", "2c", "1/3", "2/3", 0.25], ["Ga", "2d", "1/3", "2/3", 0.75]]}}, "values": {"formation_energy_eV_per_atom": -0.135, "energy_above_hull_meV_per_atom": 75, "cohesive_energy_eV_per_atom": 4.21, "band_gap_eV": 0.0, "states_at_fermi_level_per_eV_per_atom": 0.44, "unenhanced_sommerfeld_coefficient_mJ_per_K2_per_mol_of_atoms": 1.05, "density_g_per_cm3": 8.54, "volume_Å3_per_atom": 11.96, "magnetic_order": "ferromagnetic", "kind_of_order_is_decided_in_this_method": true, "net_moment_μB_per_formula_unit": 3.92, "dimensions_of_bonding": 3, "is_polar": false, "nearest_neighbours_Å": {"Co–Ga": 2.43, "Fe–Fe": 2.48}, "neighbours": {"Fe1": "2 Fe at 2.48 Å, 6 Co at 2.53 Å and 6 Ga at 2.81 Å", "Fe2": "2 Fe at 2.48 Å, 6 Ga at 2.55 Å and 6 Co at 2.84 Å", "Co": "5 Ga (1 at 2.43, 3 at 2.44 and 1 at 2.53 Å) and 6 Fe (3 at 2.53 and 3 at 2.84 Å)", "Ga": "5 Co (1 at 2.43, 3 at 2.44 and 1 at 2.53 Å) and 6 Fe (3 at 2.55 and 3 at 2.81 Å)"}, "shortest_distances_of_other_pairs_Å": {"Co–Co": 2.98, "Ga–Ga": 3.04}, "lowest_mixture_of_other_formulas": [{"formula": "Co2FeGa", "space_group": "Fm-3m", "share_of_atoms": 0.583, "formation_energy_eV_per_atom": -0.252, "structure_is_from": "the Materials Project"}, {"formula": "Fe3Ga", "space_group": "Pm-3m", "share_of_atoms": 0.25, "formation_energy_eV_per_atom": -0.126, "structure_is_from": "the Materials Project"}, {"formula": "CoGa3", "space_group": "P4_2/mnm", "share_of_atoms": 0.167, "formation_energy_eV_per_atom": -0.187, "structure_is_from": "the Materials Project"}], "energy_above_that_mixture_meV_per_atom": 75}, "notes_on_the_results": {"notes": ["The crystal's relaxation began in space group P6_3/mmc with 6 atoms in the primitive cell, and didn't keep that symmetry."]}, "run_times": {"relaxation_and_ground_state": ["The learned potential PET-OMat, first guess at the structure, which DFT may not use (6 atoms): 9 s on 4 vCPUs (AMD EPYC).", "r²SCAN single point, 15 runs: from 5 s (6 atoms, 180 k-points, spin-polarised) to 44 s (12 atoms, 576 k-points, spin-polarised) on 4 vCPUs, summing to 4.5 min.", "r²SCAN single point, 2 runs (12 atoms, 350 k-points, spin-polarised, light settings): 7 to 10 s each on 16 vCPUs (AMD EPYC).", "r²SCAN relaxation, 7 runs (spin-polarised): from 23 s (6 atoms, 648 k-points, 5 steps) to 6.5 min (24 atoms, 140 k-points, 13 steps) on 4 vCPUs, summing to 17 min.", "r²SCAN relaxation (12 atoms, 252 k-points, spin-polarised, 3 steps): 10 s on 16 vCPUs (AMD EPYC).", "r²SCAN single point, 5 runs (spin-polarised, light settings): from 67 s (6 atoms, 567 k-points) to 5.0 min (12 atoms, 324 k-points) on 4 vCPUs, summing to 12 min.", "r²SCAN single point, 2 runs (spin-polarised, light settings): 2.2 min (12 atoms, 350 k-points) and 3.2 min (24 atoms, 252 k-points) on 16 vCPUs (AMD EPYC).", "r²SCAN single point, with its SCF unconverged (24 atoms, 252 k-points, spin-polarised, light settings): 7.5 min on 4 vCPUs (Intel Xeon 6975P-C).", "r²SCAN single point with band energies (6 atoms, 1,152 k-points, bands at 359 k-points, spin-polarised): 36 s on 4 vCPUs (Intel Xeon Platinum 8488C).", "Together these used 4.4 vCPU-hours."]}}